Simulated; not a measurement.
{"subject": "Segregation of Nb to the coincidence interface of Ru(0001) with O-terminated α-quartz SiO2(0001)", "series": ["Guests at the coincidence interface of Ru(0001) with O-terminated α-quartz SiO2(0001), in which the guest changes", "Nb at the interfaces of Ru (hcp), in which the other material or the faces that meet changes"], "method": "Plane-wave PAW r²SCAN, at a cutoff of 540 eV, with no spin–orbit coupling, zero-point energy or entropy. The periodic cell has 159 sites and one guest for every 0.82 nm² of the interface, 9.8 Å from its images. Its size is fixed, and its second interface, whose atoms are held, is 14.3 Å away across the Ru. The learned potential PET-MAD proposed forms at the interface from 41 starts. r²SCAN relaxed 7 of those forms, mostly the likeliest to be lowest. The perfect crystal, in a cell of 96 sites, was searched likewise. The starts had the guest both on sites and in holes, and an atom that it replaces goes to the perfect crystal. A guest beside a vacancy wasn't tried, and a large one may lie lower there. Nor was it tried on the sites of the SiO2 or inside that, where it may lie lower. Relaxations ran to 0.015 eV/Å, looser than the program's default, on 6 k-points with a Gaussian smearing of 0.25 eV. Each energy is a single point on 31 k-points, at a smearing of 0.15 eV, with a search for lower electronic states, extrapolated to no smearing. In those the program solves a few k-points and interpolates to the rest, which isn't its default, and the search's trials take a coarser mesh. The other cells' meshes are about as dense. The other methods are such single points on r²SCAN's lowest structures, scaled to their own volume of Ru: PBEsol (510 eV, lengths × 0.9954) and RPBE (510 eV, lengths × 1.0116). Neighbours are an element's atoms up to 1.25 times as far as its nearest. A segregation energy is a form's energy less that of the guest's lowest form in the perfect crystal, so a negative one means that the interface binds it. Whether the guest would dissolve or precipitate isn't tested.", "known_errors": "In our tests on 6 cases at interfaces, twice the area moved the lowest segregation energy by 0.04 eV on average (8% of the mean size, and at most 0.11 eV), and the change in the work of separation by 0.07 eV on average (8% of the mean size, and at most 0.18 eV). Harder searches on other potentials found a form over 0.05 eV lower, in the bulk or at the interface, in none of 20 random cases, and on the faces in 4 of 20. None of those tests had a compound wire or SiO2. ", "lab_check": "Too few measurements could be compared to pass or fail our segregation energies at interfaces. Against the only one, a loosely measured enthalpy at Al's interface with Al₂O₃, r²SCAN bound the guest too weakly, by 57% of the measured size.", "clean_interface": {"method": "r²SCAN", "surface_cells_of_wire_and_partner": [13, 4], "angle_between_their_shortest_lattice_vectors_deg": 13.9, "wire_strain_percent": 0, "partner_principal_strains_percent": [-0.9, -0.9], "wire_thickness_A": 14.3, "partner_thickness_A": 11.2, "wire_atoms_in_a_full_layer": 13, "wire_atoms_added_at_the_interface": 0, "wires_outer_layers": [{"atoms": 13, "spacing_from_the_partners_first_layer_A": 1.63}], "pairs_across_the_interface": {"Ru-O": {"shortest_A": 1.97, "within_2.54_A": {"pairs_per_nm2": 19.4, "mean_A": 2.16}}, "Ru-Si": {"shortest_A": 2.73, "within_3.08_A": {"pairs_per_nm2": 4.9, "mean_A": 2.97}}}, "work_of_parting_one_layer_within_the_wire_J_m2": 5.56, "bonds_that_the_partners_bare_face_formed_A": {"O-O": [1.61, 1.61, 1.61, 1.61]}, "found_by": "learned potentials' searches over translations and the number of the wire's atoms, with the lowest forms relaxed in r²SCAN. The orientation and termination were chosen, and the interface was kept sharp."}, "doubts": ["Some of these results are doubtful; see the notes after them."], "in_the_perfect_crystal": [{"form": "in place of Ru", "r²SCAN": {"site_without_the_guest": {"neighbours": "12 Ru at a mean 2.67 Å", "Voronoi_volume_A3": 13.5}, "guest_to_neighbours_A": {"Ru": [2.67, 2.67, 2.67, 2.68, 2.68, 2.68, 2.74, 2.74, 2.74, 2.74, 2.74, 2.74]}, "guest_Voronoi_volume_A3": 14.0, "largest_move_of_the_host_A": 0.04, "guest_Bader_charge_e": 1.32}}], "at_the_interface": [{"form": "in place of Ru, 0.2 Å from the plane (the roomiest site)", "such_places_per_nm2": 1.21, "r²SCAN": {"site_without_the_guest": {"neighbours": "9 Ru at a mean 2.65 Å and 3 O at a mean 2.99 Å", "Voronoi_volume_A3": 15.0}, "guest_off_that_site_A": 0.7, "guest_to_neighbours_A": {"O": [2.11, 2.16, 2.23], "Ru": [2.65, 2.7, 2.73, 2.75, 2.95, 2.97, 3.08, 3.09, 3.17]}, "guest_Voronoi_volume_A3": 13.5, "largest_move_of_the_host_A": 0.89, "guest_Bader_charge_e": 1.8, "segregation_energy_eV": -2.36}}, {"form": "in place of Ru, 0.8 Å from the plane", "such_places_per_nm2": 1.21, "r²SCAN": {"site_without_the_guest": {"neighbours": "2 O at a mean 2.36 Å and 9 Ru at a mean 2.67 Å", "Voronoi_volume_A3": 13.7}, "guest_off_that_site_A": 0.43, "guest_to_neighbours_A": {"O": [2.06, 2.07], "Ru": [2.59, 2.68, 2.7, 2.82, 2.86, 2.88, 2.9, 2.99, 3.0]}, "guest_Voronoi_volume_A3": 14.2, "largest_move_of_the_host_A": 0.2, "guest_Bader_charge_e": 1.67, "segregation_energy_eV": -2.26}}, {"form": "in place of Ru, 0.7 Å from the plane", "such_places_per_nm2": 1.21, "r²SCAN": {"site_without_the_guest": {"neighbours": "2 O at a mean 2.13 Å and 9 Ru at a mean 2.72 Å", "Voronoi_volume_A3": 12.9}, "guest_to_neighbours_A": {"O": [1.96, 2.09]}, "guest_Voronoi_volume_A3": 13.5, "largest_move_of_the_host_A": 0.52, "guest_Bader_charge_e": 1.74, "segregation_energy_eV": -2.12}}, {"form": "in place of Ru, 0.7 Å from the plane", "such_places_per_nm2": 1.21, "r²SCAN": {"site_without_the_guest": {"neighbours": "2 O at a mean 2.22 Å and 9 Ru at a mean 2.73 Å", "Voronoi_volume_A3": 13.4}, "guest_to_neighbours_A": {"O": [2.06, 2.13], "Ru": [2.62, 2.74, 2.77, 2.81, 2.83, 2.87, 2.87, 2.92, 2.94]}, "guest_Voronoi_volume_A3": 13.7, "largest_move_of_the_host_A": 0.14, "guest_Bader_charge_e": 1.66, "segregation_energy_eV": -2.02}}, {"form": "in place of Ru, 0.8 Å from the plane", "such_places_per_nm2": 1.21, "r²SCAN": {"site_without_the_guest": {"neighbours": "1 O at a mean 2.13 Å and 9 Ru at a mean 2.66 Å", "Voronoi_volume_A3": 13.9}, "guest_off_that_site_A": 0.46, "guest_to_neighbours_A": {"O": [2.03, 2.16], "Ru": [2.64, 2.73, 2.74, 2.78, 2.81, 2.87, 2.87, 2.9, 3.01]}, "guest_Voronoi_volume_A3": 13.8, "largest_move_of_the_host_A": 0.64, "guest_Bader_charge_e": 1.68, "segregation_energy_eV": -1.97}}, {"form": "in place of Ru, 0.8 Å from the plane (the tightest site)", "such_places_per_nm2": 1.21, "r²SCAN": {"site_without_the_guest": {"neighbours": "1 O at a mean 1.97 Å and 9 Ru at a mean 2.64 Å", "Voronoi_volume_A3": 12.4}, "guest_off_that_site_A": 0.58, "guest_to_neighbours_A": {"O": [1.9, 2.24]}, "guest_Voronoi_volume_A3": 13.7, "largest_move_of_the_host_A": 0.77, "guest_Bader_charge_e": 1.72, "segregation_energy_eV": -1.86}}], "lowest_form": {"segregation_energy_eV": {"r²SCAN": -2.36, "PBEsol": -2.32, "RPBE": -2.0}, "agreement": "The methods agree on the sign. In r²SCAN, PBEsol and RPBE the interface binds the guest. They span 0.36 eV, or 15% of the largest."}, "cohesion": {"method": "The cell is parted between its two materials by 13 Å of vacuum, with a dipole correction, and relaxed. The change in the work of separation is the guest's energy on the faces less that in its lowest form at the interface (Rice and Wang's measure), so a positive one strengthens it and a negative one embrittles it. This is ideal brittle parting, with no plasticity, and it matters only as far as the guest gathers there. r²SCAN relaxed 2 of the potential's forms on the faces. The two materials stay joined at the cell's second interface.", "lab_check": "This sort missed its lab check, of the sign of a guest's effect on adhesion. With the guest in the lowest form that counted on either face, r²SCAN (in some cases r²SCAN+rVV10) had the right sign in 12 of 13 cases where it lowers a measured adhesion, and in 6 of 11 where it raises one (3 of 11 before we found values on oxides' faces unsound, and stopped counting them). With the guest kept on the wire's face those were 9 of 13 and 9 of 11. Most of the measurements are loose, and a bare face can be far more reactive than a real one.", "doubts": ["The bare oxygen-rich face is far more reactive than a real one, and the lowest way of pairing its oxygens wasn't searched for.", "Some of these results are doubtful; see the notes after them."], "with_the_guest_on_the_face_of_the_wire": {"form": "in place of Ru, in the outermost plane of the face of Ru", "r²SCAN": {"site_without_the_guest": {"neighbours": "9 Ru at a mean 2.66 Å"}, "guest_to_neighbours_A": {"Ru": [2.66, 2.67, 2.67, 2.75, 2.76, 2.76, 2.76, 2.76, 2.77]}, "largest_move_of_the_host_A": 0.06, "guest_Bader_charge_e": 1.17, "change_in_work_function_eV": -0.06}, "change_in_work_of_separation_eV_per_guest": {"r²SCAN": 1.89, "PBEsol": 1.8, "RPBE": 1.65}, "at_this_coverage": {"r²SCAN": {"J_m2": 0.37, "percent_of_the_clean_work": 8.5}}}, "with_the_guest_on_the_face_of_the_other_material": "No value is given. That parting may be the easier one.", "notes_on_the_results": {"doubts": ["So its faces are metastable, and the value of a guest that disturbs them is unsure by up to about 3.3 eV."]}}, "structure": {"about": "The lowest form at the interface, relaxed in r²SCAN, in Å, from the guest outwards. The interface is normal to z.", "cell": [[9.465, 2.342, 0.0], [-6.761, 7.026, 0.0], [0.334, -0.033, 25.426]], "atoms": "Nb 0.00 0.00 0.00; O 1.70 -0.05 1.25; O -0.07 1.88 1.06; O -1.86 -0.21 1.22; Ru -1.27 2.20 -0.75; Ru 1.35 2.24 -0.67; Ru -2.63 -0.15 -0.71; Ru 2.67 -0.09 -0.66; Ru -1.34 -2.52 -0.74; Ru 1.47 -2.51 -0.60; Ru -1.30 0.61 -2.72; Ru 1.37 0.63 -2.70; Ru 0.08 -1.69 -2.68; O -0.51 -1.66 2.68; Si -2.00 -1.60 2.07; Si 2.63 -1.03 2.16; Si -0.68 3.05 2.07; O -2.40 -2.76 1.00; O 2.82 -2.36 1.21; Ru 0.05 2.97 -2.73; Ru -2.66 -1.70 -2.73; Ru 2.74 -1.70 -2.65; O -1.87 2.39 2.94; O 1.90 -1.40 3.56; Si 0.37 -1.59 4.03; Ru -4.04 2.10 -0.64; O 3.97 -0.21 2.56; O 0.47 3.65 3.01; O -3.06 -1.78 3.26; Ru 4.10 -2.48 -0.43; Ru 0.04 -0.16 -4.82; Ru -2.69 3.00 -2.66; Ru 2.75 2.97 -2.68; O -4.67 0.83 1.10; Ru -4.04 0.62 -2.71; Ru 4.10 0.61 -2.67; O 1.31 1.68 4.48; O -0.09 -0.40 5.03; Ru -1.30 -4.07 -2.74; Si 1.67 3.17 3.99; Ru -5.35 -0.12 -0.63; Ru -1.32 2.18 -4.84; Ru 1.40 2.18 -4.83; Si -3.16 2.28 3.90; Ru -2.67 -0.16 -4.84; Ru 2.75 -0.16 -4.83; Ru 5.55 -0.11 -0.65; Ru -1.29 -2.50 -4.84; Ru 1.40 -2.50 -4.82; O 0.17 -2.99 4.76; O -3.22 0.82 4.58; Si 0.57 0.92 5.70; O -4.51 2.54 3.06; Si -5.57 1.71 2.16; Si 5.00 -0.01 3.80; Ru 5.43 -1.71 -2.70; O 5.60 -2.79 1.07; Ru -4.01 2.18 -4.82; Ru -5.37 2.98 -2.67; O -0.51 1.86 6.44; Ru 4.09 -2.50 -4.81; O -3.04 3.39 5.06; O 4.60 1.08 4.92; Si -3.97 -0.12 5.66; O 1.73 4.14 5.28; O 5.11 -1.45 4.52; O 1.65 0.55 6.82; Si -0.49 -3.84 5.94; Ru -1.31 0.60 -6.96; Ru 1.40 0.60 -6.97; Ru -6.74 2.26 -0.64; Ru 0.05 -1.74 -6.96; O -6.41 0.76 3.17; O -6.58 2.63 1.31; Ru -5.37 -0.17 -4.82; Ru 6.75 -2.49 -0.71; O -2.84 -0.73 6.64; Ru 5.44 -0.16 -4.83; O 3.22 -1.50 6.43; O -1.76 -3.10 6.60; Ru 0.04 2.94 -6.94; Si 4.39 -2.32 5.69; Ru -2.66 -1.74 -6.95; Ru 2.75 -1.74 -6.95; Si 2.64 -0.48 7.53; Ru -2.67 2.94 -6.97; Ru 2.75 2.95 -6.97; Si -2.12 -1.85 7.56; Ru -4.02 0.60 -6.97; Ru 4.10 0.60 -6.95; O 0.69 -3.99 7.03; Si -0.53 3.10 7.50; Ru -1.31 -4.09 -6.96; O -5.03 0.72 6.52; O -0.74 -1.31 8.20; Ru -6.71 2.18 -4.82; Ru 6.79 -2.50 -4.83; O 0.94 3.50 8.02; O 1.84 -1.30 8.67; Ru 5.45 -1.74 -6.96; O 3.84 0.38 8.17; Ru 0.05 -0.20 -9.09; O 5.52 -2.69 6.76; Ru -5.36 2.95 -6.96; O -3.80 2.24 8.23; O -1.36 2.77 8.84; Ru -1.30 2.15 -9.11; Ru 1.39 2.14 -9.10; Si 0.38 -1.31 9.37; Ru -2.66 -0.20 -9.09; Si -5.25 1.82 7.67; Ru 2.74 -0.20 -9.11; Ru -1.31 -2.53 -9.10; Ru 1.40 -2.54 -9.11; O -3.12 -2.25 8.76; Si 1.85 3.40 9.36; Si -2.80 2.44 9.46; Ru -4.03 2.15 -9.11; Ru 4.09 -2.54 -9.09; O 0.10 -0.03 10.30; O 1.74 2.00 10.15; Ru -5.38 -0.19 -9.10; Si 4.88 0.42 9.39; Ru 5.46 -0.19 -9.09; O 0.34 -2.61 10.36; O -6.09 1.28 8.91; O -2.52 1.22 10.53; O -4.62 -0.53 10.20; Ru -1.31 0.55 -11.21; Ru 1.41 0.56 -11.23; Ru 0.05 -1.79 -11.24; O 4.54 -0.74 10.50; Ru -6.71 2.14 -9.11; O 1.51 4.57 10.46; O 3.39 -3.43 10.49; Ru 0.04 2.90 -11.25; Ru 6.80 -2.55 -9.10; Ru -2.65 -1.79 -11.23; Ru 2.75 -1.79 -11.25; Ru -2.67 2.92 -11.24; Ru 2.75 2.90 -11.25; Ru -4.03 0.56 -11.23; Ru 4.10 0.58 -11.21; Ru -1.33 -4.12 -11.22; Ru 0.37 -0.23 12.20; Ru -1.01 2.04 12.18; Ru -2.33 -0.23 12.19; Ru 1.75 2.05 12.13; Ru 1.65 -2.60 12.06; Ru -0.93 -2.59 12.15; Ru 3.15 -0.27 12.16; Ru 5.45 -1.79 -11.20; Ru -5.37 2.92 -11.26; Ru -3.66 2.05 12.15; Ru -4.99 -0.29 12.13; Ru 4.45 -2.61 12.12; Ru 5.74 -0.32 12.21; Ru -6.48 2.08 12.15; Ru 7.15 -2.62 12.15"}, "notes_on_the_results": {"doubts": ["A form that counts at the interface moves three or more of the host's atoms by over 0.6 Å in this narrow cell, so its energy may depend on the coverage. "]}, "run_times": ["relaxations with the learned potential PET-MAD, which propose the guest's sites, 3 runs (96 to 159 atoms): 211 to 1,189 s each on 16 vCPUs (AMD EPYC).", "r²SCAN relaxation, 5 runs (96 to 159 atoms): 108 to 1,318 s each on 8 vCPUs (AMD EPYC, Intel Xeon).", "r²SCAN single point, with a search for lower electronic states, in the DFT code, 8 runs (96 to 159 atoms): 428 to 1,970 s each on 16 vCPUs (AMD EPYC, AMD EPYC 9755, Intel Xeon).", "PBEsol stresses of the perfect crystal, for its lattice, in the DFT code (2 atoms): 13 s on 16 vCPUs (AMD EPYC).", "PBEsol single point, with a search for lower electronic states, in the DFT code, 2 runs (96 atoms): 361 to 1,274 s each on 8 vCPUs (AMD EPYC, Intel Xeon).", "RPBE stresses of the perfect crystal, for its lattice, in the DFT code (2 atoms): 13 s on 16 vCPUs (AMD EPYC).", "RPBE single point, with a search for lower electronic states, in the DFT code, 2 runs (96 atoms): 391 to 430 s each on 8 vCPUs (AMD EPYC).", "r²SCAN relaxation, 13 runs (159 atoms): 268 to 1,058 s each on 16 vCPUs (AMD EPYC, AMD EPYC 9755, Intel Xeon, Intel Xeon 6975P-C).", "r²SCAN single point, with a search for lower electronic states, in the DFT code, 2 runs (159 atoms): 54 to 86 s each on one H200.", "PBEsol single point, with a search for lower electronic states, in the DFT code, 2 runs (159 atoms): 35 to 39 s each on one H100.", "PBEsol single point, with a search for lower electronic states, in the DFT code, 2 runs (159 atoms): 25 to 33 s each on one H200.", "RPBE single point, with a search for lower electronic states, in the DFT code, 3 runs (159 atoms): 30 to 52 s each on one H100.", "r²SCAN relaxation (159 atoms): 20 s on one H200.", "r²SCAN relaxation (159 atoms): 33 s on one H100.", "r²SCAN single point, with a search for lower electronic states, in the DFT code, 2 runs (159 atoms): 87 to 89 s each on one H100.", "RPBE single point, with a search for lower electronic states, in the DFT code (159 atoms): 42 s on one H200."]}